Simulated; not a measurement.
{"formula": "Sn2(PO4)Cl", "space_group": "Ama2", "property": "spin–orbit splittings at the band edges", "method": {"name": "r²SCAN with spin–orbit coupling", "program": "dft", "known_error": "In our tests on 11 semiconductors with no atom heavier than tellurium, r²SCAN's split-off energies were typically 5% under the measured ones (in Carrier and Wei, arXiv:cond-mat/0403409), while its gaps are usually too narrow, and its spin splittings have had only one test against measurement (Sakano et al., arXiv:1205.3005)."}, "notes": ["The bands, and so the gap, were made self-consistent with spin–orbit coupling, with no atom moved.", "Coordinates of k are in the reciprocal axes of the conventional cell.", "The remaining notes are on the crystal's structure and ground state.", "The gap in r²SCAN is typically 20 to 30% too narrow, by our tests."], "values": {"r²SCAN_gap_without_the_coupling_eV": 2.99, "r²SCAN_gap_with_the_coupling_eV": 2.95, "valence_top_at": "near k = (0.01, 1, 0)", "conduction_bottom_at": "near k = (0, 0.5, 0.49)", "valence_spin_splitting_meV": 0, "valence_spin_splitting_coefficient_α_eV_Å": 0.06, "conduction_spin_splitting_meV": 3, "conduction_spin_splitting_coefficient_α_eV_Å": 0.16}, "structure": {"cell": {"a": 13.34, "b": 8.904, "c": 4.81}, "sites": [["Sn", "8c", 0.111, 0.1964, 0], ["P", "4b", 0.25, 0.3658, 0.4838], ["O", "4b", 0.25, 0.0404, 0.977], ["O", "4b", 0.25, 0.3133, 0.1748], ["O", "8c", 0.1546, 0.3076, 0.6228], ["Cl", "4a", 0, 0, 0.5882]], "relaxed_in": "r²SCAN", "starting_structure": "a calculated one from the Materials Project"}, "ground_state": {"method": "r²SCAN", "program": "dft", "energy_above_hull_meV_per_atom": 0, "magnetic_order": "none"}, "notes_on_the_results": {"notes": ["Without the coupling, neither edge is a threefold level that lies clear of the other bands, so no split-off energy is given.", "Spins at the valence edge: the band's two branches lie within 1 meV of each other. Near the zone-boundary point k = (0, 1, 0) they part by 2αk, with a linear coefficient α of 0.06 eV Å along [0 1 0], under 0.05 along [1 0 0], and next to nothing at right angles to both. The spins circle round the point at right angles to k, in Rashba's pattern. Their component along any one axis makes up at most 81% of their squared length, with each direction of k weighted by its splitting squared. Rashba's pattern makes up 89% of the spins' squared length, with the same weights.", "Spins at the conduction edge: the band's two branches lie 2.7 meV apart. The edge lies 0.011 Å⁻¹ from the zone-boundary point k = (0, 0.5, 0.5), where time reversal makes them meet, and under 1 meV lower than the band there. Near that point they part by 2αk, with a linear coefficient α of 0.16 eV Å along [0 1 −2], 0.05 along [1 0 0], and next to nothing at right angles to both. The spins keep mostly to one axis, along [1 0 0]. Their component along it makes up 90% of their squared length, with each direction of k weighted by its splitting squared. Rashba's pattern makes up 20% of the spins' squared length, with the same weights."]}, "run_times": {"this_property": ["r²SCAN+SOC single point with band energies (16 atoms, 30 k-points, with a search for the band edges over many further k-points): 67 s on 16 vCPUs (AMD EPYC)."]}}